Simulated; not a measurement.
{"formula": "Mg3Pd3AgZn2", "space_group": "P-62m", "property": "electric field gradients and quadrupole couplings", "method": {"name": "r²SCAN", "program": "our DFT code", "known_error": "In our tests on 74 crystals, 83 quadrupole couplings of various elements lay typically 10% from the measured ones, and within 25% four times in five, though small ones can be far off."}, "notes": ["The gradients are for atoms at rest. Vzz is the tensor's principal value of largest size. A coupling is the size of eQVzz/h, for the isotope's tabulated quadrupole moment Q (Stone, IAEA, INDC(NDS)-0833, 2021).", "The gradient at Pd is what is left of large parts that cancel. In our repeats of gradients over 0.3 × 10²¹ V/m² that passed our other checks, our DFT code's and VASP's sizes differed by over a quarter at 3 of 36 sites of Pd and 12 of 55 of Pt."], "caution": "Some of these results are doubtful; see the notes after them.", "structure": {"cell": {"a": 7.515, "c": 2.881}, "sites": [["Mg", "3f", 0.3002, 0, 0], ["Pd", "3g", 0.6183, 0, 0.5], ["Ag", "1b", 0, 0, 0.5], ["Zn", "2c", "1/3", "2/3", 0]], "relaxed_in": "r²SCAN", "starting_structure": "a calculated one from the Alexandria database"}, "values": {"sites": {"Mg": {"Vzz_1e21_V_per_m2": -0.91, "asymmetry": 0.8, "isotope": "25Mg", "quadrupole_coupling_size_MHz": 4.39, "highest_NQR_line_MHz": 1.2}, "Pd": {"Vzz_1e21_V_per_m2": -6.12, "asymmetry": 0.39, "isotope": "105Pd", "quadrupole_coupling_size_MHz": 97.7, "highest_NQR_line_MHz": 28.5}, "Ag": {"Vzz_1e21_V_per_m2": 2.59, "asymmetry": 0.0}, "Zn": {"Vzz_1e21_V_per_m2": 1.91, "asymmetry": 0.0, "Vzz_axis": "along c (towards a neighbouring Zn)", "isotope": "67Zn", "quadrupole_coupling_size_MHz": 5.64, "highest_NQR_line_MHz": 1.69}}}, "ground_state": {"method": "r²SCAN", "program": "our DFT code", "energy_above_hull_meV_per_atom": 104, "magnetic_order": "none"}, "notes_on_the_results": {"notes": ["At Mg, Pd and Ag, a coarser mesh of k-points may change the gradient by up to a quarter, or by 0.04 × 10²¹ V/m² where it is small."]}, "run_times": {"this_property": ["Our DFT code, r²SCAN single point with electric field gradients (9 atoms, 3,388 k-points): 19 s on 16 vCPUs (AMD EPYC).", "Our DFT code, r²SCAN single point with electric field gradients (9 atoms, 1,782 k-points): 29 s on 4 vCPUs (AMD EPYC).", "Together these used 7.0 vCPU-minutes."]}}